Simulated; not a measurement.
{"formula": "TbInO3", "space_group": "P6_3cm", "property": "the gap and the moments in a hybrid functional", "method": {"name": "a hybrid functional, starting from the crystal as relaxed in r²SCAN", "program": "dft", "settings": {"hybrid": "r2SCAN0"}, "run_in": "r²SCAN0", "as_run": ["The DFT code calculated the crystal as relaxed in r²SCAN, with no atom moved, in r²SCAN0, which has 25% exact exchange at every range, with the rest of exchange and correlation from r²SCAN."], "in_general": "Bands and any moments are made self-consistent in the hybrid from the ground state's magnetic order, with atoms held and without spin–orbit coupling. The less a crystal screens, the more exact exchange it needs. In our tests against 125 nonmagnetic solids' measured gaps, HSE06 was mostly nearer where PBE0 gave under 5 eV, which averaged 0.5 too wide. PBE0 was nearer above. Beyond 6.5 eV both fell short. The DFT code gives the levels and the moments, and our own scripts find the band edges among them.", "caveats": ["The 4f electrons of Tb are held in the core, so these bands lack their levels, some of which may really lie inside a gap.", "Our PAW files hold the 4f electrons of Tb in the core, as those of a trivalent ion, so its 4f moments and levels are left out unless a method treats that shell by name."]}, "notes": ["The DFT code calculated the crystal as relaxed in r²SCAN, with no atom moved, in r²SCAN0, which has 25% exact exchange at every range, with the rest of exchange and correlation from r²SCAN.", "The 4f electrons of Tb are held in the core, so these bands lack their levels, some of which may really lie inside a gap."], "values": {"band_gap_by_r²SCAN0_in_eV": 4.53}, "structure": {"cell": {"a": 6.312, "c": 12.279}, "sites": [["Tb", "2a", 0, 0, 0], ["Tb", "4b", "1/3", "2/3", 0.0374], ["In", "6c", 0.3335, 0, 0.2712], ["O", "2a", 0, 0, 0.3027], ["O", "4b", "1/3", "2/3", 0.2429], ["O", "6c", 0.3053, 0, 0.1004], ["O", "6c", 0.3626, 0, 0.4402]], "relaxed_in": "r²SCAN", "starting_structure": "a measured one from the Crystallography Open Database"}, "notes_on_the_results": {"notes": ["Band gap (r²SCAN0): 4.53 eV, indirect, from a point near k = (0.38, 0, 0) to Γ. The least direct gap is 4.79 eV, at Γ. r²SCAN's own gap is 2.59 eV, and its least direct gap is 2.77 eV. Here k is in the reciprocal axes of the conventional cell."]}, "run_times": {"this_calculation": ["r²SCAN0 single point with band energies (30 atoms, 32 k-points, bands at 3 k-points): 6.6 min on 16 vCPUs (Intel Xeon)."]}}